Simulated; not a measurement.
{"formula": "SrSiO3", "space_group": "C2/c", "property": "spin–orbit splittings at the band edges", "method": {"name": "r²SCAN with spin–orbit coupling", "program": "dft", "known_error": "In our tests on 11 semiconductors with no atom heavier than tellurium, r²SCAN's split-off energies were typically 5% under the measured ones (in Carrier and Wei, arXiv:cond-mat/0403409), while its gaps are usually too narrow, and its spin splittings have had only one test against measurement (Sakano et al., arXiv:1205.3005)."}, "notes": ["The bands, and so the gap, were made self-consistent with spin–orbit coupling, with no atom moved.", "The crystal has an inversion, which with time reversal keeps every level twofold, so no band's spins are split.", "Coordinates of k are in the reciprocal axes of the conventional cell.", "The remaining notes are on the crystal's structure and ground state.", "The gap in r²SCAN is typically 20 to 30% too narrow, by our tests."], "structure": {"cell": {"a": 12.347, "b": 7.153, "c": 10.89, "beta": 111.61}, "sites": [["Sr", "4c", 0.25, 0.25, 0], ["Sr", "8f", 0.0868, 0.2404, 0.4991], ["Si", "4e", 0, 0.8315, 0.25], ["Si", "8f", 0.1239, 0.4579, 0.2462], ["O", "4e", 0, 0.3686, 0.25], ["O", "8f", 0.0472, 0.0655, 0.8893], ["O", "8f", 0.1067, 0.3105, 0.7482], ["O", "8f", 0.127, 0.4079, 0.1049], ["O", "8f", 0.2224, 0.4058, 0.3846]], "relaxed_in": "r²SCAN", "starting_structure": "a measured one from the Crystallography Open Database"}, "values": {"r²SCAN_gap_without_the_coupling_eV": 5.32, "r²SCAN_gap_with_the_coupling_eV": 5.33, "valence_top_at": "near k = (0.04, 0, 0.33)", "conduction_bottom_at": "Γ", "valence_spin_splitting_meV": 0, "valence_spin_splitting_coefficient_α_eV_Å": 0, "conduction_spin_splitting_meV": 0, "conduction_spin_splitting_coefficient_α_eV_Å": 0}, "ground_state": {"method": "r²SCAN", "program": "dft", "energy_above_hull_meV_per_atom": 0, "magnetic_order": "none"}, "notes_on_the_results": {"notes": ["Without the coupling, neither edge is a threefold level that lies clear of the other bands, so no split-off energy is given."]}, "run_times": {"this_property": ["r²SCAN+SOC single point with band energies (30 atoms, 24 k-points, with a search for the band edges): 13 min on 16 vCPUs (AMD EPYC)."]}}